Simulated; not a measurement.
{"formula": "CoI2", "space_group": "P-3m1", "property": "each d shell's own U and V, and the gap and moments with them", "method": {"name": "linear response for U and V in r²SCAN, starting from the crystal as relaxed in r²SCAN+U+rVV10 (U = 2.3 eV on Co)", "program": "dft", "settings": {"element": "Co"}, "run_in": "r²SCAN+U+V", "as_run": ["The DFT code calculated U and V by linear response in r²SCAN, from small finite shifts of the levels, in the ground state's magnetic order and with no atom moved, and repeated that until they were self-consistent."], "by_quantity": ["band gap, spin moment of Co: r²SCAN with its own U and V"], "in_general": "U, the repulsion within a d shell, and V, that with the ligands' p shells, come from their occupations' response to shifted levels, self-consistently in r²SCAN, on the ground state's structure and magnetic order. A U belongs to its functional and orbitals, here the 2+ ions'. Gaps missed measured ones by 0.4 eV on average in chlorides, bromides and chalcogenides, and 1 in oxides. MnF₂'s is over 3 eV too narrow. The DFT code calculates the states, their responses and each U and V. Our own scripts take means, gaps and orbitals' shares from its outputs, and the middle of any V that it gives only as a range.", "caveats": ["U and V are calculated, but the orbitals on which they act were chosen here partly for giving gaps nearer to some measured ones, perhaps including this crystal's."]}, "notes": ["The DFT code calculated U and V by linear response in r²SCAN, from small finite shifts of the levels, in the ground state's magnetic order and with no atom moved, and repeated that until they were self-consistent."], "structure": {"cell": {"a": 4.039, "c": 6.642}, "sites": [["Co", "1a", 0, 0, 0], ["I", "2d", "1/3", "2/3", 0.2357]], "relaxed_in": "r²SCAN+U+rVV10 (U = 2.3 eV on Co)", "starting_structure": "a calculated one from the Materials Project"}, "values": {"mean_U_by_linear_response_in_r²SCAN_in_eV": 4.57, "mean_V_to_the_ligands_by_linear_response_in_r²SCAN_in_eV": -0.18, "band_gap_by_r²SCAN+U+V_in_eV": 2.78, "band_gap_by_r²SCAN+U_with_its_own_U_and_no_V_in_eV": 2.82, "largest_moment_of_an_atom_by_r²SCAN+U+V_in_μB": 2.73}, "notes_on_the_results": {"notes": ["U: Co 4.57 eV. V: Co–I −0.18 eV at 2.81 Å. Where the d atoms and their ligands form no network in three dimensions, as here, the response fixes U − V much better than either, and V can come out near zero or under it.", "Even in the doubled cell that was used, the shifted atom repeats every 8.1 Å, so U and V may not have fully converged.", "Raising the d levels of one Co atom drives electrons out of its shell at 0.103 per eV with the potential held, and at 0.0673 once the other electrons have responded. U is roughly the difference of those two rates' reciprocals.", "Occupations of the natural d orbitals, out of 1: Co, 7.22 electrons, majority 1.00 × 5 and minority 0.99 × 2, 0.12 × 2, 0.02.", "Band gap: U and V give 2.78 eV, the same U alone gives 2.82 eV, and plain r²SCAN gives 1.08 eV.", "Moments within atomic spheres, with U and V, with the same U alone and with neither, in turn: Co 2.73, 2.72 and 2.52 μB.", "Within 0.3 eV of the k-mesh's band edges, the valence band is 95% I p and 4% Co d, and the conduction band 90% Co d and 3% I p. Here d is counted on the 2+ ions' orbitals."]}, "run_times": {"this_calculation": ["r²SCAN+U+V self-consistent Hubbard parameters by finite-difference linear response in the cell and a supercell, with ground states and bands (48 atoms, 4 k-points, spin-polarised): 9.2 min on 32 vCPUs (AMD EPYC)."]}}